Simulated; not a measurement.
{"material": "amorphous Si₆₈N₃₂ at 2.447 g/cm³", "nominal_atomic_percent": {"N": 32.0, "Si": 68.0}, "how_its_cells_were_made": "Learned potentials (NEPs) cooled 6 melts of about 100 atoms (starting temperature 3100 to 3300 K) at 5.5 to 23 K/ps, at the stated density. Of several coolings of each, the amorphous one of lowest energy was annealed by the learned potential PET-MAD. The amorphous ones were 5 from NEP89 and 1 from the NEP fitted to PBEsol. VASP, in r²SCAN+rVV10 without spin, then relaxed each glass's atoms at 0 K. Springs hindered gas molecules from forming while it was hot. The density is an input. So fast a quench leaves far more dangling bonds than a real film has, and the composition may really crystallise or unmix.", "cell": "Number 5 of 6. One cell's values scatter about the glass's.", "atoms_in_the_cell": {"N": 32, "Si": 68}, "structure": {"method": "A learned potential's quench, last relaxed in r²SCAN+rVV10 by our DFT code.", "cubic_cell_side_angstrom": 11.696, "positions_angstrom": {"N": [[2.6, 4.59, 11.25], [4.17, 6.81, 11.02], [6.86, 3.2, 1.62], [8.56, 7.02, 4.06], [6.6, 9.32, 9.48], [7.06, 5.7, 6.08], [4.42, 5.96, 6.29], [8.25, 4.16, 3.94], [7.64, 5.86, 1.7], [7.24, 6.85, 10.84], [8.41, 4.24, 11.17], [0.43, 9.26, 10.01], [1.37, 3.46, 8.98], [5.91, 8.3, 6.9], [11.35, 4.36, 10.8], [9.29, 8.84, 10.56], [11.41, 8.81, 0.92], [5.7, 5.1, 3.59], [5.6, 11.38, 7.8], [1.72, 2.11, 11.52], [7.88, 10.21, 7.03], [11.31, 0.35, 10.9], [8.15, 7.62, 8.16], [5.55, 4.54, 11.25], [10.8, 6.93, 9.29], [2.9, 5.76, 8.74], [8.42, 8.58, 1.56], [10.32, 9.35, 7.92], [9.95, 6.56, 0.19], [1.16, 6.79, 11.05], [5.75, 6.04, 8.69], [2.56, 9.03, 0.25]], "Si": [[11.39, 6.37, 7.75], [4.59, 0.1, 10.78], [4.19, 8.32, 0.22], [7.63, 7.36, 2.58], [1.19, 0.47, 11.27], [1.47, 7.76, 3.84], [1.56, 2.92, 2.86], [1.49, 4.95, 8.03], [9.04, 2.55, 3.86], [3.62, 11.15, 5.07], [8.36, 5.86, 0.12], [11.0, 1.94, 2.43], [0.49, 9.54, 2.37], [2.28, 2.2, 8.18], [7.93, 10.26, 1.94], [0.07, 7.93, 5.75], [11.13, 11.44, 3.47], [9.51, 8.27, 4.9], [10.61, 8.67, 9.44], [9.85, 3.4, 10.5], [1.01, 8.47, 11.43], [2.01, 5.21, 3.73], [5.72, 6.08, 10.43], [9.38, 1.5, 6.09], [1.29, 2.01, 6.11], [9.15, 3.08, 7.89], [5.99, 11.61, 2.65], [5.79, 0.4, 4.92], [4.25, 5.61, 2.68], [6.67, 1.23, 10.63], [5.61, 5.0, 5.34], [11.69, 9.98, 6.98], [4.94, 2.62, 5.46], [6.43, 9.8, 7.79], [2.89, 1.75, 4.52], [11.41, 0.32, 5.75], [3.49, 8.89, 8.31], [2.23, 10.55, 1.12], [10.3, 1.39, 0.03], [7.91, 11.42, 5.76], [9.08, 10.44, 3.97], [7.09, 4.54, 2.69], [3.89, 11.05, 7.42], [3.63, 8.76, 4.3], [5.02, 9.58, 10.17], [0.93, 4.34, 5.79], [8.49, 5.51, 5.05], [7.5, 1.65, 2.2], [2.68, 6.1, 10.47], [2.71, 0.26, 9.29], [4.51, 2.86, 7.76], [4.05, 0.25, 1.36], [8.28, 0.35, 0.41], [11.25, 6.09, 10.77], [9.78, 8.29, 0.47], [7.83, 8.16, 9.84], [4.33, 7.77, 6.37], [1.49, 9.93, 8.82], [8.9, 8.81, 7.09], [6.76, 6.84, 7.44], [4.37, 5.28, 7.93], [1.29, 3.58, 10.7], [6.25, 1.3, 8.31], [5.05, 7.89, 2.5], [10.23, 4.8, 6.52], [6.87, 3.43, 11.56], [4.05, 4.32, 0.54], [2.95, 2.32, 1.1]]}}, "density": {"method": "It's an input.", "g_per_cm3": 2.45}, "pressure": {"method": "The static pressure at that density, in r²SCAN+rVV10 by our DFT code.", "known_error": "It was within 1.5 GPa of VASP's in 19 films. It depends on the quench, and isn't a prediction of a deposited film's stress.", "gpa": -4.1}, "thermal_conductivity": {"method": "Calculated by the harmonic theory of Allen and Feldman, in r²SCAN+rVV10 without spin, by our plane-wave PAW DFT code. That relaxed the cell's atoms again at its volume, to 0.003 eV/Å, and found its force constants by perturbation theory, at 500 eV and the k-point (¼, ¼, ¼). They were interpolated to 4×4×4 wavevectors, with the long-ranged forces of the Born charges. A mode's diffusivity sums its couplings to the others by the heat flux, and we gave that sum's delta function a Gaussian's standard deviation of 1.3 meV, which is four spacings of the lower half of the modes. The modes have Bose–Einstein statistics, and the structure is frozen at every temperature. Anharmonicity, the long free paths of sound waves, any electrons' heat and a film's interfaces are left out.", "known_error": "It failed its check, and can read far too low. For 17 films of silicon nitride, silicon and carbon at room temperature, it gave a median 0.7 of the measured value, and 0.4 to 1.0 for eight in ten. It told them apart no better than one constant does. Hydrogenated silicon came out at a third of the measured value, and a bulk diamond-like carbon at under a tenth. Three carbon films read 0.8 to 1.5 at room temperature, and 0.4 to 0.9 at 100 K.", "cautions": ["Some of these results are doubtful; see the notes after them."], "at_300_k_w_per_m_k": 0.854, "along_x_y_and_z_at_300_k_w_per_m_k": [0.917, 0.841, 0.804], "by_temperature_w_per_m_k": {"100 K": 0.433, "150 K": 0.615, "200 K": 0.73, "250 K": 0.804, "300 K": 0.854, "400 K": 0.913, "500 K": 0.945, "600 K": 0.965}, "notes_on_the_results": {"cautions": ["In this cell, halving or doubling the Gaussian changes the value at 100 K by 17%."]}}, "dielectric_response": {"method": "Perturbation theory in r²SCAN+rVV10 by our DFT code, on a shifted 2×2×2 mesh, with the ions' part from the harmonic modes at Γ. One soft mode can dominate that part in a cell.", "known_error": "These weren't checked against measurements, and defect levels in a quenched cell's gap can inflate them. In 16 cells the electronic constant was a median 7% above that of a method in VASP, and the static one 11%.", "electronic_dielectric_constant": 11.2, "static_dielectric_constant": 14.9, "mean_born_charges_e": {"N": -3.1, "Si": 1.46}}, "run_times": ["r²SCAN+rVV10 relaxation, perturbation theory with a field and Allen–Feldman sums in our DFT code (100 atoms): 812 s on 16 vCPUs (AMD EPYC)."]}